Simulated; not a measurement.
{"formula": "LaRuBN", "space_group": "P4/nmm", "property": "Bader charges", "method": {"name": "r²SCAN, with Bader's analysis of the density", "program": "our DFT code", "known_error": "In our tests on over 100 crystals, our DFT code's and VASP's mean charges of an element differed by 0.01 e in the median, and by about 0.3 e at most, in perchlorates, where our DFT code's match a calculation with all the electrons."}, "notes": ["A Bader charge is not an oxidation state: in a salt it's usually smaller, and in an alloy it also counts how the atoms share the space.", "Our own script averages the atoms' charges, and gives any maximum of the density on a bond between two like atoms of a non-metal or metalloid to those atoms.", "Electrons between the atoms, as in an electride, count as an atom's unless the density has a maximum there."], "caution": "The crystal's structure or ground state is in some doubt; see the notes after the results.", "values": {"mean_charges_e": {"La": 1.76, "Ru": -0.31, "B": 0.57, "N": -2.02}, "mean_basin_volumes_Å3": {"La": 18.9, "Ru": 16.1, "B": 6.2, "N": 14.8}}, "structure": {"origin_choice": 2, "cell": {"a": 3.774, "c": 7.87}, "sites": [["La", "2c", 0.25, 0.25, 0.3297], ["Ru", "2a", 0.75, 0.25, 0], ["B", "2c", 0.25, 0.25, 0.8407], ["N", "2c", 0.25, 0.25, 0.6534]], "relaxed_in": "r²SCAN", "starting_structure": "a calculated one, made by putting other elements into a structure from the Materials Project or the Crystallography Open Database and relaxing it with the learned potential PET-OMat"}, "ground_state": {"method": "r²SCAN", "program": "our DFT code", "energy_above_hull_meV_per_atom": 15, "magnetic_order": "antiferromagnetic", "kind_of_order_is_decided_in_this_method": false}, "notes_on_the_results": {"notes": ["The remaining notes are on the crystal's structure and ground state.", "The magnetic order is undecided, since the lowest states are too close to rank with confidence. Only some starts reach its moments, and DFT often gives such a metal moments that the real one lacks, so this one's may not be real."]}, "run_times": {"this_property": ["Our DFT code, r²SCAN single point with Bader charges (16 atoms, 392 k-points, spin-polarised): 31 s on 16 vCPUs (AMD EPYC)."]}}